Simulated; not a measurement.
{"molecule": "ZnMe(O2CH)", "what": "The cross section and rate for the ionisation of (formato)(methyl)zinc by electrons, with its polarisability, in the gas", "formula": "C2H4O2Zn", "ligands": {"Me": "methyl", "O2CH": "formato"}, "about": "Each species is calculated as one molecule in vacuum, in its lowest form found. Molecules are chosen to fill series, and some have never been made.", "series": ["The ions of MMe(O2CH), in the gas", "The ions of Zn(O2CH)X, in the gas", "The ions of ZnMeX, in the gas", "The ions of ZnMe₂₋ₙ(O2CH)ₙ, in the gas"], "method": {"structure": "The lowest form found of the neutral, a singlet, from starts that the learned potential OrbMol-v2 proposed. It was relaxed in ωB97X-D3(BJ), in PySCF.", "cross_section": "The binary-encounter-Bethe (BEB) model of Kim and Rudd (Phys. Rev. A 50, 3954), a formula with no fitted constant, on the binding and kinetic energies of Hartree–Fock orbitals from PySCF 2.15.1. Those are in def2-TZVP. The level with the largest share (98%) of the orbital that ωB97X-D3(BJ)'s ion lacks is moved to ωB97M-V's vertical ionisation energy, as is any that lies above that, and the others keep Hartree–Fock's energies, which are often too deep. The rates depend strongly on those levels, so they're rougher than the peak. It's the total over all the ions that a collision gives, but leaves out excitation followed by autoionisation. Orbitals of like energies are listed together. Atoms beyond Ne have that basis uncontracted, and SBKJC core potentials, after Huo and Kim (Chem. Phys. Lett. 319, 576). Ionisation from those cores is left out.", "on_G₀W₀'s_levels": "The same sum, on ωB97X-D3(BJ)'s orbitals in that basis, with their binding energies from PySCF's G₀W₀ (density-fitted, by analytic continuation), and with no level moved. Each estimates a band of the photoelectron spectrum, without spin–orbit coupling, though beyond about 20 eV a real band often breaks up into satellites. Levels that DFT puts deeper than 40 eV only keep DFT's energies, and are marked so. A level's make-up is Löwdin's, in the free atoms' orbitals.", "dipole_and_polarisability": "ωB97M-V without its VV10 term, in PySCF, with all electrons in x2c-TZVPPall and diffuse functions. The polarisability is the electronic part alone, from the dipole in small static fields."}, "checks_against_measurements": ["On 13 measured peak cross sections of main-group molecules (etchants, CO2 and halides of Si, Ga, Ge and Sn), BEB on Hartree–Fock's levels is off by a mean of 1.54 Å² (20.6%), and it misses the limits that were set beforehand (20% in values, 50% in their differences, and 85% of those with the right sign). Its mean signed error is -9.8%, and its largest is 3.71 Å². Its differences between related molecules are 38% off, and 10 of the 11 that are clearly not zero have the right sign. On those 13, BEB on G₀W₀'s levels is off by 22.7%, and misses the limits too. On 7 more (alcohols, oxides of nitrogen and C2H2), which are too few to judge, the two are off by 12.5% and 20.6%, or 16.1% and 19.5% with a rough value for SiMe4.", "The rates, and the cross sections away from the peak, aren't checked.", "On 240 measured photoelectron bands up to 20 eV, of 50 small closed-shell molecules with no metal (matched in order), G₀W₀ is off by a mean of 0.24 eV (1.6%) and at most 1.0 eV, which passes the limit of 3% that was set beforehand. On 58 measured first bands of closed shells, many with heavy atoms, G₀W₀ is off by a mean of 0.15 eV (1.3%) and at most 0.5 eV, which passes the limit of 3% that was set beforehand. Radicals' aren't checked.", "On 16 measured polarisabilities (of hydrides, halides, three metallocenes and OsO4), ωB97M-V is off by a mean of 0.31 Å³ (3.6%), which passes the limit of 6% that was set beforehand, as do its trends. It had no case like this one, so this counts as unchecked."], "vertical_ionisation_energy_eV": {"ωB97M-V": 10.52, "PBE0-D3(BJ)": 10.29, "r²SCAN-D4": 10.09, "B2GP-PLYP-D3(BJ)": 10.48, "CCSD(T)": 10.52}, "Hartree–Fock_orbitals_[binding_eV,kinetic_eV,electrons]": [[10.9, 34.0, 2, "moved to the ionisation energy"], [12.6, 62.3, 2], [12.9, 75.0, 2], [13.9, 51.8, 2], [14.6, 29.0, 4], [16.8, 51.5, 2], [17.8, 75.6, 2], [19.1, 79.2, 2], [21.5, 250.4, 2], [21.9, 290.2, 8], [22.9, 70.5, 2], [25.0, 46.9, 2], [36.2, 77.6, 2], [39.5, 67.7, 2], [106.3, 151.1, 6], [158.6, 79.1, 2], [307.3, 436.0, 4], [559.5, 794.4, 4]], "BEB_cross_section_Å²": {"12 eV": 0.169, "15 eV": 0.803, "20 eV": 2.59, "30 eV": 5.61, "50 eV": 8.54, "70 eV": 9.53, "100 eV": 9.74, "200 eV": 8.45, "500 eV": 5.47, "1000 eV": 3.49}, "its_peak": {"eV": 92, "Å²": 9.76}, "BEB_rate_coefficient_for_Maxwellian_electrons_m³_per_s": {"kT = 2 eV": {"value": 1.3e-16, "with_the_methods'_highest_and_lowest_ionisation_energies": [1.2e-16, 1.5e-16]}, "kT = 3 eV": {"value": 1.2e-15, "with_the_methods'_highest_and_lowest_ionisation_energies": [1.2e-15, 1.4e-15]}, "kT = 5 eV": {"value": 9.3e-15, "with_the_methods'_highest_and_lowest_ionisation_energies": [9.3e-15, 9.8e-15]}, "kT = 10 eV": {"value": 5.5e-14, "with_the_methods'_highest_and_lowest_ionisation_energies": [5.5e-14, 5.7e-14]}}, "on_G₀W₀'s_levels": {"G₀W₀_levels_[binding_eV,kinetic_eV,electrons,make-up]": [[10.6, 41.3, 2, "63% C 2p"], [11.3, 82.9, 2, "94% O 2p"], [11.6, 66.6, 2, "99% O 2p"], [12.9, 53.7, 2, "50% O 2p, 20% Zn 4s"], [13.9, 39.9, 4, "55% C 2p, 36% H 1s"], [15.3, 73.4, 2, "53% O 2p, 35% C 2p"], [15.8, 118.2, 2, "57% O 2p, 20% Zn 3d"], [16.5, 186.8, 2, "51% Zn 3d, 26% O 2p"], [17.4, 263.1, 2, "87% Zn 3d"], [17.4, 299.8, 4, "98% Zn 3d"], [17.7, 157.6, 2, "42% Zn 3d, 34% O 2p"], [17.7, 225.3, 2, "72% Zn 3d, 21% O 2p"], [20.5, 48.7, 2, "25% C 2p, 22% O 2p"], [22.1, 38.2, 2, "53% C 2s, 40% H 1s"], [30.6, 79.0, 2, "68% O 2s, 28% C 2p"], [33.7, 68.1, 2, "55% O 2s, 25% C 2s"], [90.6, 150.4, 6, "100% Zn 3p", "DFT's"], [137.9, 78.7, 2, "99% Zn 3s", "DFT's"], [281.2, 435.5, 4, "99% C 1s", "DFT's"], [523.1, 793.8, 4, "100% O 1s", "DFT's"]], "BEB_cross_section_Å²": {"12 eV": 0.202, "15 eV": 1.06, "20 eV": 3.07, "30 eV": 6.35, "50 eV": 9.51, "70 eV": 10.6, "100 eV": 10.8, "200 eV": 9.53, "500 eV": 6.23, "1000 eV": 3.99}, "its_peak": {"eV": 95, "Å²": 10.9}, "BEB_rate_coefficient_for_Maxwellian_electrons_m³_per_s": {"kT = 2 eV": 1.6e-16, "kT = 3 eV": 1.5e-15, "kT = 5 eV": 1.1e-14, "kT = 10 eV": 6.3e-14}, "agreement": "Its first level, at 10.57 eV, is 1% above ωB97M-V's vertical ionisation energy. Its peak is 11% above that on Hartree–Fock's levels, and its rate at kT = 3 eV is 22% above theirs."}, "in_ωB97M-V": {"dipole_moment_D": 0.17, "mean_polarisability_Å³": 8.04}, "atoms_in_ωB97X-D3(BJ)_Å": "Zn 0.000 0.000 0.000; C 0.438 -0.845 1.687; H 1.515 -0.817 1.867; H 0.120 -1.891 1.683; H -0.066 -0.341 2.514; O 0.635 0.613 -1.867; C -0.535 1.037 -2.067; O -1.424 0.915 -1.181; H -0.783 1.519 -3.021", "run_times": ["ωB97X-D3(BJ) relaxations of a neutral species, with its vibrations, and its single points in four functionals and with spin–orbit coupling, and its ions at that structure, its Hartree–Fock orbitals and its dipole in small fields, in PySCF (9 atoms): 433 s on 4 vCPUs (Intel Xeon).", "ωB97X-D3(BJ) single points of a neutral and its cation, with the neutral's Hartree–Fock orbitals and G0W0 levels, in PySCF (9 atoms): 80 s on 4 vCPUs (AMD EPYC)."]}